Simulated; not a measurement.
{"formula": "Na2Mg5(PO4)4", "space_group": "P-1", "property": "orbital make-up of the electronic states", "method": {"name": "r²SCAN, with Löwdin's projections of the states", "program": "our DFT code", "known_error": "In our tests on 61 crystals, our DFT code and VASP agreed within 0.05 eV on a centre and 1 point on a share nine times in ten, but another choice of orbitals often changes a share by 10 to 60% of itself, and typically moves a centre by 0.1 eV, or by 0.3 for an early metal's d and 0.7 for a metal's p."}, "notes": ["Our DFT code projects the states on free atoms' orbitals, made orthogonal by Löwdin's method, and our own script averages over energy, so counts and shares are approximate.", "A shell's centre is the mean energy of the middle 80% of its filled states, over all its element's atoms, and its marks are the means around their 10% and 90% points. Its count includes its share of the bonds, so a formally empty shell has one too.", "What a shell has below the lowest energy that is counted, as in the 2s bands of N, O and F, is left out, so its count can be short.", "Energies are from the valence-band top, and states are counted down to −12 eV. A shell may have gaps between its marks, so its centre is a mean and needn't be a level. Weight in a distant band can pull a mark far out, and the centre too.", "The shares of the highest filled and the lowest empty state are means over any states that are degenerate with them. Those within 0.3 eV can differ, since a flatter band nearby can outweigh that state.", "The remaining notes are on the crystal's structure and ground state.", "The gap in r²SCAN is typically 20 to 30% too narrow, by our tests."], "caution": "Some of these results are doubtful; see the notes after them.", "structure": {"cell": {"a": 5.16, "b": 7.915, "c": 8.103, "alpha": 110.57, "beta": 90.43, "gamma": 101.9}, "sites": [["Na", "2i", 0.4355, 0.9646, 0.704], ["Mg", "1a", 0, 0, 0], ["Mg", "2i", 0.0931, 0.2547, 0.7802], ["Mg", "2i", 0.3631, 0.5924, 0.3277], ["P", "2i", 0.1321, 0.2116, 0.4302], ["P", "2i", 0.3817, 0.6982, 0.9708], ["O", "2i", 0.0679, 0.0289, 0.2667], ["O", "2i", 0.1138, 0.754, 0.4684], ["O", "2i", 0.2426, 0.6736, 0.134], ["O", "2i", 0.2587, 0.8303, 0.9145], ["O", "2i", 0.2661, 0.3693, 0.3768], ["O", "2i", 0.3181, 0.2171, 0.9683], ["O", "2i", 0.328, 0.1844, 0.5627], ["O", "2i", 0.3429, 0.5068, 0.8242]], "relaxed_in": "r²SCAN", "starting_structure": "a measured one from the Crystallography Open Database"}, "values": {"filled_shells": {"P 3p": {"electrons_per_atom": 1.0, "centre_eV": -4.97, "lower_mark_eV": -5.8, "upper_mark_eV": -2.6}, "O 2p": {"electrons_per_atom": 5.2, "centre_eV": -2.68, "lower_mark_eV": -6.0, "upper_mark_eV": -0.5}}, "shares_within_0.3_eV_of_the_valence_band_top_percent": {"O 2p": 99, "the rest": 1}, "shares_within_0.3_eV_of_the_conduction_band_bottom_percent": {"O 2p": 2, "P 3p": 1, "the rest": 98}, "shares_of_the_highest_filled_state_percent": {"O 2p": 99, "the rest": 1}, "shares_of_the_lowest_empty_state_percent": {"the rest": 99}}, "ground_state": {"method": "r²SCAN", "program": "our DFT code", "energy_above_hull_meV_per_atom": 0, "magnetic_order": "none"}, "notes_on_the_results": {"notes": ["The rest of the states lies in shells that aren't named, such as most elements' outer s, or in no orbital, as between the atoms. At the conduction-band bottom it is so large that the named shells are a poor description. Most metals' empty p shells aren't projected on, so their neighbours' counts and shares take in part of that weight."]}, "run_times": {"this_property": ["Our DFT code, r²SCAN single point with density of states (27 atoms, 80 k-points, 704-point k-mesh for the density of states): 73 s on 16 vCPUs (AMD EPYC)."]}}